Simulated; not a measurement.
{"material": "ZrO2 with Sr on 3.12% of the cation sites and W on 3.12% of the cation sites, stress-free", "series": ["Fluorite oxides with 1 Sr on cation sites and 1 W on cation sites, in a cell of 32 formula units, stress-free: the host changes", "ZrO2 with 1 X on cation sites and 1 W on cation sites, in a cell of 32 formula units, stress-free: the element X changes", "ZrO2 with n Sr on cation sites and n W on cation sites, in a cell of 32 formula units, stress-free: the number n changes"], "method": "Plane-wave PAW DFT in our DFT code, with static nuclei, in a neutral periodic cell of 32 formula units, Zr30SrWO64. Structures were searched with the learned potential PET-MAD, which also proposed the steps, and relaxed on r²SCAN+rVV10's forces at the k-point (¼, ¼, ¼). Values in r²SCAN, PBEsol and LDA are each relaxed again in that functional, on its own lattice, and HSE06's are single points on the r²SCAN+rVV10 structures. Energies, gaps and charges are taken on four k-points that include Γ, after a search for lower electronic states, which also tries spin in the main method, and in the others if the gap is narrow. A gap is between the last filled and the first empty level there, a defect's included. The smooth cutoff is centred at 570 eV, or 510 eV in HSE06. The cell's edges are free and its angles held, but for the monoclinic phase's own. The polar phase's long axis is a, its polar and spacer layers alternate along b, and its polar axis is c. Space groups are those of the pure oxides. Each phase was tested for a plateau by relaxing its atoms further, towards 0.001 eV/Å, and then its cell if they moved, and any fall of over 0.5 meV per formula unit was kept. The cations are in one fixed quasi-random arrangement. Coordinations are Hoppe's effective ones, with their weighted bond lengths. The search for the tetragonal phase leans against forms in which Hf and Zr lose their eighth bond, and of two searches for a sevenfold phase, one that keeps it whole is preferred to one that half collapses. Two cells' levels are lined up by the mean electrostatic potential at their O atoms. There is no vibrational, surface or interface energy.", "known_errors": ["The checks against measurements give mean differences, for r²SCAN+rVV10 unless another method is named. Our marks were set beforehand. A value's is in brackets, and changes between compositions or stresses have to be within 50% of their size, with 80% going the right way.", "The polar phase's lattice constants, against measured ones of HfO2 with Ce, Y or Zr and of ZrO2: 0.6% off on 16 values (mark 1%). This met our marks.", "The HSE06 gap, against a film of Hf0.5Zr0.5O2: 6% too high on 1 value (mark 10%). This met our marks.", "The tetragonal phase's energy over the monoclinic's at 0 K, against the heats of that change in hot HfO2 and ZrO2: 28% too high on 2 values (mark 30%); the change is 98% off. This missed our marks.", "Whether the dopants with which one lab found a high remanent polarisation (Y, La, Sr, Ba, Nd, Sm and Er) favour polar over monoclinic HfO2, at 6.25%, more than those with a low one (Al, Ga, In, Mg, Co and Ni): 42 of 42 pairs go the right way. This met our marks. The order within either group wasn't tested.", "Which way HfO2's phases move with more Y, Sr, Ba, Mg or Ce, against experiment: 5 of 6 go the right way. This met our marks. The wrong one is Mg's.", "Other dopants weren't checked, nor the effects of vacancies or strain.", "VASP's r²SCAN+rVV10 differs by 6% on 23 energies (of 36 meV per formula unit on average).", "In undoped crystals, on 33 energies (of 47 meV per formula unit on average), the differences from the RPA are 6% for r²SCAN+rVV10, 33% for r²SCAN, 13% for PBEsol, 35% for LDA and 50% for HSE06.", "A doped cell's stress-free phases are searched twice, the second time harder. So a lower form may remain.", "Another quasi-random arrangement of the dopants changed 84 energies between phases by 24% on average, and 28 meV per formula unit at most."], "energy_over_the_polar_phase_meV_per_formula_unit": {"monoclinic (P2₁/c)": {"r²SCAN+rVV10": -25.7, "r²SCAN": -39.6, "PBEsol": -43.6, "LDA": -31.7, "HSE06": -49.9, "methods_agree_on_the_sign": "yes"}, "antipolar orthorhombic (Pbca)": {"r²SCAN+rVV10": -15.9, "r²SCAN": -10.7, "PBEsol": -13.1, "LDA": -16.1, "HSE06": -7.5, "methods_agree_on_the_sign": "yes"}, "tetragonal (P4₂/nmc)": {"r²SCAN+rVV10": 8.3, "r²SCAN": 9.9, "PBEsol": 10.6, "LDA": -2.5, "HSE06": 11.2, "methods_agree_on_the_sign": "no"}}, "lowest_of_these": {"r²SCAN+rVV10": "monoclinic", "r²SCAN": "monoclinic", "PBEsol": "monoclinic", "LDA": "monoclinic", "HSE06": "monoclinic"}, "r²SCAN+rVV10_over_the_polar_phase_in_two_other_quasi_random_arrangements_searched_once_meV_per_formula_unit": [{"monoclinic": -30.3, "antipolar": -17.4, "tetragonal": -4.8}, {"monoclinic": -29.9, "antipolar": -12.3, "tetragonal": 7.2}], "changes": {"from": "ZrO2, stress-free", "the monoclinic (P2₁/c) phase's energy over the polar phase's, in meV per formula unit": {"r²SCAN+rVV10": 8.5, "r²SCAN": 10.8, "PBEsol": 9.1, "LDA": 7.8, "HSE06": 12.8, "methods_agree_on_the_sign": "yes"}, "the antipolar orthorhombic (Pbca) phase's energy over the polar phase's, in meV per formula unit": {"r²SCAN+rVV10": -2.1, "r²SCAN": -0.7, "PBEsol": -1.9, "LDA": -2.9, "HSE06": -0.1, "methods_agree_on_the_sign": "too close to tell"}, "the tetragonal (P4₂/nmc) phase's energy over the polar phase's, in meV per formula unit": {"r²SCAN+rVV10": -18.5, "r²SCAN": -20.5, "PBEsol": -15.4, "LDA": -12.6, "HSE06": -20.5, "methods_agree_on_the_sign": "yes"}, "the polar phase's gap, in eV": {"r²SCAN+rVV10": -1.51, "r²SCAN": -1.46, "PBEsol": -1.34, "LDA": -1.42, "HSE06": -1.59, "methods_agree_on_the_sign": "yes"}, "the polar phase's last filled and first empty levels, in eV": {"HSE06": [0.08, -1.51]}}, "phases": {"polar orthorhombic (Pca2₁)": {"search": "PET-MAD relaxed 51 starts, of which 51 kept this phase, and r²SCAN+rVV10 refined 2.", "r²SCAN+rVV10": {"a_b_c_A": [5.283, 5.074, 5.098], "volume_per_cation_site_A3": 34.17, "by_element": {"Sr": {"coordination": 6.8, "bond_A": 2.388, "bader_charge_e": 1.59}, "Zr": {"coordination": 6.6, "bond_A": 2.144, "bader_charge_e": 2.69}, "W": {"coordination": 6.2, "bond_A": 1.968, "bader_charge_e": 3.13}, "O": {"coordination": 3.3, "bond_A": 2.135, "bader_charge_e": -1.33}}, "mean_anion_shifts_from_fluorite_A": {"tetragonal_along_a": 0.359, "polar_along_c": 0.282, "antipolar_along_c": 0.278}, "rms_shift_from_the_pure_phase_A": 0.1}, "r²SCAN": {"a_b_c_A": [5.303, 5.086, 5.114]}, "PBEsol": {"a_b_c_A": [5.269, 5.064, 5.087]}, "LDA": {"a_b_c_A": [5.222, 5.029, 5.046]}, "gap_eV": {"r²SCAN+rVV10": 2.89, "r²SCAN": 2.94, "PBEsol": 2.53, "LDA": 2.48, "HSE06": 3.93}}, "monoclinic (P2₁/c)": {"search": "PET-MAD relaxed 51 starts, of which 51 kept this phase, and r²SCAN+rVV10 refined 2.", "r²SCAN+rVV10": {"a_b_c_A": [5.281, 5.137, 5.243], "angles_deg": [90.0, 90.0, 98.9], "volume_per_cation_site_A3": 35.13, "by_element": {"Sr": {"coordination": 6.8, "bond_A": 2.375, "bader_charge_e": 1.58}, "Zr": {"coordination": 6.7, "bond_A": 2.142, "bader_charge_e": 2.68}, "W": {"coordination": 6.3, "bond_A": 1.974, "bader_charge_e": 3.13}, "O": {"coordination": 3.3, "bond_A": 2.136, "bader_charge_e": -1.33}}}, "r²SCAN": {"a_b_c_A": [5.33, 5.165, 5.237], "angles_deg": [90.0, 90.0, 99.3]}, "PBEsol": {"a_b_c_A": [5.292, 5.139, 5.223], "angles_deg": [90.0, 90.0, 99.4]}, "LDA": {"a_b_c_A": [5.231, 5.094, 5.193], "angles_deg": [90.0, 90.0, 99.3]}, "gap_eV": {"r²SCAN+rVV10": 2.81, "r²SCAN": 2.8, "PBEsol": 2.44, "LDA": 2.43, "HSE06": 3.83}, "last_filled_and_first_empty_levels'_shifts_from_the_polar_phase_eV": {"HSE06": [-0.04, -0.13]}}, "antipolar orthorhombic (Pbca)": {"search": "PET-MAD relaxed 51 starts, of which 51 kept this phase, and r²SCAN+rVV10 refined 2.", "r²SCAN+rVV10": {"a_b_c_A": [5.265, 5.044, 5.096], "volume_per_cation_site_A3": 33.83, "by_element": {"Sr": {"coordination": 6.9, "bond_A": 2.396, "bader_charge_e": 1.59}, "Zr": {"coordination": 6.7, "bond_A": 2.148, "bader_charge_e": 2.69}, "W": {"coordination": 6.5, "bond_A": 1.981, "bader_charge_e": 3.14}, "O": {"coordination": 3.3, "bond_A": 2.139, "bader_charge_e": -1.33}}}, "r²SCAN": {"a_b_c_A": [5.275, 5.058, 5.111]}, "PBEsol": {"a_b_c_A": [5.254, 5.034, 5.084]}, "LDA": {"a_b_c_A": [5.216, 4.998, 5.042]}, "gap_eV": {"r²SCAN+rVV10": 2.86, "r²SCAN": 2.86, "PBEsol": 2.5, "LDA": 2.48, "HSE06": 3.91}, "last_filled_and_first_empty_levels'_shifts_from_the_polar_phase_eV": {"HSE06": [-0.03, -0.06]}}, "tetragonal (P4₂/nmc)": {"search": "PET-MAD relaxed 59 starts, of which 59 kept this phase, and r²SCAN+rVV10 refined 4.", "r²SCAN+rVV10": {"a_b_c_A": [5.227, 5.105, 5.096], "volume_per_cation_site_A3": 34.0, "by_element": {"Sr": {"coordination": 7.9, "bond_A": 2.428, "bader_charge_e": 1.59}, "Zr": {"coordination": 6.5, "bond_A": 2.15, "bader_charge_e": 2.69}, "W": {"coordination": 4.2, "bond_A": 1.828, "bader_charge_e": 3.09}, "O": {"coordination": 3.2, "bond_A": 2.134, "bader_charge_e": -1.34}}, "rms_shift_from_the_pure_phase_A": 0.16, "share_of_Hf_and_Zr_with_eight_bonds_of_those_that_vacancies_allow": 0.97}, "r²SCAN": {"a_b_c_A": [5.265, 5.114, 5.107]}, "PBEsol": {"a_b_c_A": [5.205, 5.094, 5.084]}, "LDA": {"a_b_c_A": [5.118, 5.061, 5.044]}, "gap_eV": {"r²SCAN+rVV10": 3.32, "r²SCAN": 3.39, "PBEsol": 2.94, "LDA": 2.85, "HSE06": 4.39}, "last_filled_and_first_empty_levels'_shifts_from_the_polar_phase_eV": {"HSE06": [-0.16, 0.3]}}, "non-polar orthorhombic (Pbcn)": {"search": "PET-MAD relaxed 27 starts, of which 0 kept this phase, and r²SCAN+rVV10 refined 2.", "not_found": "In r²SCAN+rVV10 it relaxed to a structure nearer to the tetragonal phase. It ended 0.17 Å rms from the pure tetragonal phase, with 0 atoms over 0.7 Å from its sites, and 8% of the way to the antipolar phase. That end lies at +9.5 meV per formula unit from the polar phase."}}, "r²SCAN+rVV10_structure_of_the_polar_phase": {"cell_A": [[10.567, 0.0, 0.0], [0.0, 10.148, 0.0], [0.0, 0.0, 10.197]], "fractional_positions": {"Sr": "0.0093 0.0044 0.0022", "Zr": "0.0174 0.0086 0.4995; 0.9838 0.2425 0.2516; 0.9867 0.2396 0.7507; 0.0136 0.5080 0.9996; 0.0141 0.5093 0.5005; 0.9808 0.7455 0.2547; 0.9834 0.7404 0.7488; 0.2350 0.0127 0.2510; 0.2349 0.0073 0.7476; 0.2619 0.2381 0.9924; 0.2659 0.2412 0.5009; 0.2347 0.5073 0.7517; 0.2702 0.7439 0.9958; 0.2646 0.7440 0.5027; 0.5147 0.0087 0.0008; 0.5162 0.0055 0.5000; 0.4897 0.2410 0.2537; 0.4852 0.2391 0.7507; 0.5160 0.5072 0.9985; 0.5166 0.5043 0.5019; 0.4843 0.7441 0.2471; 0.4871 0.7400 0.7482; 0.7358 0.0118 0.2483; 0.7353 0.0086 0.7513; 0.7645 0.2432 0.0016; 0.7679 0.2411 0.5028; 0.7332 0.5115 0.2503; 0.7354 0.5064 0.7486; 0.7668 0.7393 0.9958; 0.7631 0.7429 0.5014", "W": "0.2319 0.5123 0.2495", "O": "0.1401 0.1606 0.1348; 0.1171 0.1468 0.3778; 0.1345 0.1422 0.6220; 0.1306 0.1563 0.8653; 0.0733 0.4231 0.1944; 0.1901 0.4154 0.4158; 0.0702 0.4068 0.6739; 0.1842 0.4128 0.9338; 0.1469 0.6378 0.1327; 0.1160 0.6409 0.3729; 0.1367 0.6408 0.6247; 0.1155 0.6414 0.8774; 0.0760 0.9059 0.2070; 0.1902 0.9144 0.4392; 0.0672 0.9079 0.6790; 0.1965 0.9011 0.9170; 0.3838 0.1191 0.1261; 0.3673 0.1071 0.3766; 0.3853 0.1074 0.6241; 0.3694 0.1014 0.8750; 0.3119 0.3653 0.1915; 0.4347 0.3388 0.4317; 0.3169 0.3407 0.6791; 0.4301 0.3410 0.9303; 0.3798 0.6006 0.1297; 0.3524 0.6012 0.3669; 0.3859 0.6050 0.6215; 0.3687 0.6055 0.8736; 0.3221 0.8465 0.1737; 0.4344 0.8356 0.4279; 0.3214 0.8388 0.6777; 0.4419 0.8348 0.9316; 0.6312 0.1460 0.1261; 0.6165 0.1436 0.3761; 0.6357 0.1424 0.6256; 0.6115 0.1431 0.8768; 0.5655 0.4077 0.1782; 0.6842 0.4072 0.4281; 0.5675 0.4065 0.6783; 0.6800 0.4080 0.9280; 0.6316 0.6438 0.1258; 0.6088 0.6413 0.3762; 0.6350 0.6413 0.6253; 0.6184 0.6425 0.8742; 0.5675 0.9115 0.1817; 0.6836 0.9094 0.4286; 0.5668 0.9083 0.6776; 0.6844 0.9124 0.9315; 0.8715 0.1209 0.1369; 0.8681 0.1071 0.3788; 0.8871 0.1052 0.6255; 0.8542 0.1216 0.8673; 0.8237 0.3549 0.1766; 0.9362 0.3417 0.4306; 0.8200 0.3420 0.6772; 0.9393 0.3381 0.9348; 0.8871 0.6123 0.1243; 0.8621 0.6075 0.3757; 0.8846 0.6056 0.6235; 0.8662 0.5900 0.8744; 0.8203 0.8466 0.1752; 0.9338 0.8375 0.4340; 0.8146 0.8404 0.6767; 0.9231 0.8193 0.9165"}}, "run_times": ["one phase's search with PET-MAD, and its r²SCAN+rVV10 relaxations in our DFT code, 20 runs (96 atoms): 162 to 837 s each on 4 vCPUs (AMD EPYC).", "tighter r²SCAN+rVV10 relaxations of the phases in our DFT code, 12 runs (96 atoms): 48 to 83 s each on 8 vCPUs (AMD EPYC 9755).", "r²SCAN+rVV10 single points in our DFT code, with a search for lower electronic states and Bader charges (96 atoms): 1,141 s on 8 vCPUs (AMD EPYC).", "the phases, bands and saddle relaxed again in r²SCAN, in our DFT code, with steps from PET-MAD (96 atoms): 1,503 s on 8 vCPUs (AMD EPYC).", "tighter r²SCAN relaxations of the phases in our DFT code (96 atoms): 279 s on 8 vCPUs (AMD EPYC 9755).", "r²SCAN single points in our DFT code, with a search for lower electronic states (96 atoms): 687 s on 8 vCPUs (AMD EPYC 9755).", "the phases, bands and saddle relaxed again in PBEsol, in our DFT code, with steps from PET-MAD (96 atoms): 1,077 s on 8 vCPUs (AMD EPYC).", "tighter PBEsol relaxations of the phases in our DFT code (96 atoms): 189 s on 8 vCPUs (AMD EPYC 9755).", "PBEsol single points in our DFT code, with a search for lower electronic states (96 atoms): 203 s on 8 vCPUs (AMD EPYC 9755).", "the phases, bands and saddle relaxed again in LDA, in our DFT code, with steps from PET-MAD (96 atoms): 2,249 s on 8 vCPUs (Intel Xeon).", "tighter LDA relaxations of the phases in our DFT code (96 atoms): 211 s on 8 vCPUs (AMD EPYC 9755).", "LDA single points in our DFT code, with a search for lower electronic states (96 atoms): 187 s on 8 vCPUs (AMD EPYC 9755).", "HSE06 single points in our DFT code, with a search for lower electronic states (96 atoms): 57 s on one H100.", "r²SCAN+rVV10 single points in our DFT code, with a search for lower electronic states, 2 runs (96 atoms): 171 to 184 s each on 8 vCPUs (AMD EPYC 9755)."]}